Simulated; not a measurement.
{"formula": "Ge2SiAs3", "space_group": "C2/m", "property": "refractive index and optical absorption", "method": {"name": "r²SCAN+rVV10 by independent particles, moved to HSE06's gap, without excitons, local fields, phonons or spin–orbit coupling", "program": "dft", "known_error": "In our tests on 54 crystals with direct gaps over 1.2 eV, it missed the refractive index measured below the gap by 3% on average, while Abbe numbers were about a quarter too high, and absorption near the edge was often only half the measured."}, "notes": ["Local fields would lower the index and the absorption most for light polarised perpendicular to its layers. In our tests on four layered semiconductors, that index less the one within the layers was 0.2 to 0.6 too high, so a large birefringence may be half the real one, and a small one many times too small or of the wrong sign.", "The onsets share the error of HSE06's gap. In our tests on 150 semiconductors to which it gave 1 to 4 eV, HSE06 missed the measured gap by 0.3 eV on average, and was up to about 1 eV too narrow in ionic ones.", "Coordinates of k are in the reciprocal axes of the conventional cell."], "caution": "Some of these results are doubtful; see the notes after them.", "structure": {"cell": {"a": 16.044, "b": 3.742, "c": 9.652, "beta": 104.11}, "sites": [["Ge", "4i", 0.0673, 0, 0.0931], ["Ge", "4i", 0.3684, 0, 0.5804], ["Si", "4i", 0.2604, 0, 0.7124], ["As", "4i", 0.0345, 0, 0.3311], ["As", "4i", 0.3354, 0, 0.319], ["As", "4i", 0.3435, 0, 0.9516]], "relaxed_in": "r²SCAN+rVV10", "starting_structure": "a calculated one from the Open Quantum Materials Database"}, "values": {"refractive_index_at_long_wavelengths": 3.42, "electronic_permittivity": 11.7, "refractive_index_at_589_nm": 4.03, "refractive_index_at_589_nm_by_polarisation": {"at 5° from a": 3.85, "along b": 4.03, "nearly perpendicular to the ab plane": 4.21}, "birefringence_at_long_wavelengths": 0.124, "birefringence_at_589_nm": 0.358, "abbe_number": null, "onset_of_direct_absorption_at_1_per_μm_eV": 1.57, "onset_above_band_gap_eV": 0.38, "onset_of_direct_absorption_at_10_per_μm_eV": 2.29, "direct_absorption_at_589_nm_per_μm": 6.1, "efficiency_of_an_ideal_solar_cell_0.5_μm_thick_by_direct_absorption_percent": 21.9}, "ground_state": {"method": "r²SCAN+rVV10", "program": "dft", "energy_above_hull_meV_per_atom": 2, "magnetic_order": "none"}, "notes_on_the_results": {"notes": ["Every transition is moved up by 0.32 eV, which makes the least direct gap 1.38 eV, as in HSE06. The band gap in HSE06 is 1.20 eV, and without phonons nothing is absorbed between the two.", "The transition across r²SCAN+rVV10's least direct gap, at the zone-boundary point k = (1, 0, −0.5), is weak: its Kane energy 2|p|²/m is 0.45 eV, as a mean over polarisations. The first transition at that point whose mean Kane energy is 1 eV or more lies 0.29 eV higher.", "Some polarisation reaches 1 per μm at 1.54 eV, and at 1.75 eV all of them do, a spread of 0.21 eV. The first polarisation lies perpendicular to the bc plane and the last along b, 90° apart.", "Up to 8 eV, the mean ε₂, smoothed by 0.1 eV, has a peak of 23 at 4.4 eV.", "Light of 589 nm lies above the direct gap, so the index there is the real part of a complex one, which we haven't tested and which can change fast with the wavelength. The mean index rises by 0.2294 from 656 to 486 nm, for an Abbe number of 13.2, which doesn't count, since the crystal absorbs at or near those wavelengths.", "Sunlight (AM1.5G) offers 40.2 mA/cm² above the band gap of 1.20 eV, of which a film 500 nm thick on a mirror, with no reflection at its front, absorbs 26.7 by direct transitions. With only the radiative loss of a perfect absorber with that gap, a film's efficiency would be 21.9%.", "The remaining notes are on the crystal's structure and ground state.", "At its size, the gap in r²SCAN+rVV10 is typically 20 to 40% too narrow, by our tests, and can be under half the real one."]}, "run_times": {"this_property": ["HSE06 single point with band energies (12 atoms, 60 k-points, bands at 7 k-points): 28 s on 16 vCPUs (AMD EPYC).", "r²SCAN+rVV10 single point with independent-particle optics (12 atoms, 120 k-points, 60-point k-mesh for the optics, 130 bands, k·p interpolation between the k-points): 26 s on 16 vCPUs (AMD EPYC).", "r²SCAN+rVV10 single point with independent-particle optics (12 atoms, 120 k-points, 1 k-point for the optics, 18 empty bands): 17 s on 16 vCPUs (AMD EPYC).", "Together these used 19 vCPU-minutes."]}}